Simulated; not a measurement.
{"formula": "HfMnRuRh", "space_group": "F-43m", "property": "Bader charges", "method": {"name": "r²SCAN, with Bader's analysis of the density", "program": "our DFT code", "known_error": "In our tests on over 100 crystals, our DFT code's and VASP's mean charges of an element differed by 0.01 e in the median, and by about 0.3 e at most, in perchlorates, where our DFT code's match a calculation with all the electrons."}, "notes": ["A Bader charge is not an oxidation state: in a salt it's usually smaller, and in an alloy it also counts how the atoms share the space.", "Our own script averages the atoms' charges, and gives any maximum of the density on a bond between two like atoms of a non-metal or metalloid to those atoms.", "Electrons between the atoms, as in an electride, count as an atom's unless the density has a maximum there.", "The values leave out spin–orbit coupling.", "The remaining notes are on the crystal's structure and ground state.", "r²SCAN can give a metal moments that are too large, or that the real one lacks, and can choose the wrong order."], "caution": "The crystal's structure or ground state is in some doubt; see the notes after the results.", "values": {"mean_charges_e": {"Hf": 1.65, "Mn": 0.68, "Ru": -1.12, "Rh": -1.21}, "mean_basin_volumes_Å3": {"Hf": 12.4, "Mn": 11.3, "Ru": 19.2, "Rh": 19.1}}, "structure": {"cell": {"a": 6.284}, "sites": [["Hf", "4a", 0, 0, 0], ["Mn", "4b", 0.5, 0.5, 0.5], ["Ru", "4c", 0.25, 0.25, 0.25], ["Rh", "4d", 0.75, 0.75, 0.75]], "relaxed_in": "r²SCAN", "starting_structure": "a calculated one from the Alexandria database"}, "ground_state": {"method": "r²SCAN", "program": "our DFT code", "energy_above_hull_meV_per_atom": 49, "magnetic_order": "antiferromagnetic"}, "notes_on_the_results": {"notes": ["The remaining notes are on the crystal's structure and ground state.", "In its magnetic order, a distortion shifts atoms by up to 0.02 Å, which is averaged out in the structure that is given."]}, "run_times": {"this_property": ["Our DFT code, r²SCAN single point with Bader charges (16 atoms, 1,024 k-points, spin-polarised): 3.8 min on 16 vCPUs (Intel Xeon)."]}}